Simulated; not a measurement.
{"formula": "Ti2VC2", "space_group": "Cmcm", "property": "relaxed structure and formation energy", "method": {"name": "r²SCAN", "program": "dft", "known_error": "On alloys and other crystals with few anions or none in our tests, it missed measured formation enthalpies by 0.05 eV per atom and volumes by 1.5% on average. Its competing phases and elements may have used any of our builds. Put on one zero, their energies agreed within 0.13 meV per atom in nine of ten, but about one magnetic run in fifty ended in another state."}, "notes": ["A learned potential took the relaxation's first steps, and DFT finished it. No distortion of lower symmetry was looked for, except any that an order of spins or orbitals brings, so the crystal may be unstable against one.", "The hull is built from a list of measured and predicted phases of these elements, in the same method. Most of those were relaxed by a learned potential and then loosely by DFT, which in a few left the potential's cell as it was.", "In our tests the cohesive energies of 22 transition metals missed by 0.4 eV per atom on average, and a compound carries its elements' errors in proportion.", "The states at the Fermi level are averaged over about 0.1 eV.", "A label such as C1 counts that element's sites, in the structure's order.", "The formation energy is relative to ω-Ti (lower in r²SCAN than its usual form), bcc V and graphite.", "Our list of phases has no other structure of this formula, so none was compared."], "caution": "Some of these results are doubtful; see the notes after them.", "structure": {"cell": {"a": 3.014, "b": 9.832, "c": 7.249}, "sites": [["Ti", "8f", 0, 0.3587, 0.0676], ["V", "4c", 0, 0.0855, 0.25], ["C", "4a", 0, 0, 0], ["C", "4c", 0, 0.7268, 0.25]], "relaxed_in": "r²SCAN", "before_relaxation": {"source": "a calculated one from the Alexandria database", "space_group": "Cmcm", "cell": {"a": 3.026, "b": 9.853, "c": 7.28}, "sites": [["Ti", "8f", 0, 0.3589, 0.0658], ["V", "4c", 0, 0.0866, 0.25], ["C", "4a", 0, 0, 0], ["C", "4c", 0, 0.7286, 0.25]]}}, "values": {"formation_energy_eV_per_atom": -0.722, "energy_above_hull_meV_per_atom": 115, "cohesive_energy_eV_per_atom": 6.58, "band_gap_eV": 0.0, "states_at_fermi_level_per_eV_per_atom": 0.51, "unenhanced_sommerfeld_coefficient_mJ_per_K2_per_mol_of_atoms": 1.21, "density_g_per_cm3": 5.28, "volume_Å3_per_atom": 10.74, "magnetic_order": "antiferromagnetic", "kind_of_order_is_decided_in_this_method": false, "net_moment_μB_per_formula_unit": 0.0, "dimensions_of_bonding": 3, "is_polar": false, "nearest_neighbours_Å": {"V–C": 2.0, "Ti–C": 2.11}, "neighbours": {"Ti": "5 C (2 at 2.11, 2 at 2.39 and 1 at 2.45 Å, the nearest two 91° apart), 6 Ti at 2.64 to 3.01 Å and 5 V (2 at 2.81, 1 at 2.99 and 2 at 3.00 Å)", "V": "4 C (2 at 2.00 and 2 at 2.05 Å), 10 Ti (4 at 2.81, 2 at 2.99 and 4 at 3.00 Å) and 2 V at 3.01 Å", "C1": "2 V at 2.00 Å and 4 Ti at 2.11 Å", "C2": "2 V at 2.05 Å (95° apart) and 6 Ti (4 at 2.39 and 2 at 2.45 Å)"}, "lowest_mixture_of_other_formulas": [{"formula": "Ti6C5", "space_group": "C2/m", "share_of_atoms": 0.733, "formation_energy_eV_per_atom": -0.984, "structure_is_from": "Alexandria"}, {"formula": "V2C", "space_group": "Pnma", "share_of_atoms": 0.2, "formation_energy_eV_per_atom": -0.572, "structure_is_by_analogy": true}, {"formula": "V", "share_of_atoms": 0.067}], "energy_above_that_mixture_meV_per_atom": 115}, "notes_on_the_results": {"notes": ["Through its 5 C, Ti shares edges with 6 Ti and 3 V, and corners with 9 Ti (Ti–C–Ti 114 to 180°) and 4 V. Through its 4 C, V shares edges with 6 Ti, and corners with 8 Ti and 4 V (V–C–V 95 to 180°).", "The V₂C in the mixture lies 9 meV per atom below a measured form, which is in space group Pbcn (COD 1533881).", "The magnetic order is undecided, since the lowest states are too close to rank with confidence. Only some starts reach its moments, and DFT often gives such a metal moments that the real one lacks, so this one's may not be real."]}, "run_times": {"relaxation_and_ground_state": ["The learned potential PET-OMat, first guess at the structure, which DFT may not use (10 atoms): 10 s on 4 vCPUs (AMD EPYC).", "r²SCAN single point, 7 runs (10 atoms): from 8 s (288 k-points, light settings) to 42 s (288 k-points, spin-polarised, light settings) on 4 vCPUs (AMD EPYC), summing to 2.5 min.", "r²SCAN single point, 12 runs (spin-polarised): from 11 s (10 atoms, 288 k-points, light settings) to 24 s (20 atoms, 144 k-points, light settings) on 16 vCPUs (AMD EPYC), summing to 3.5 min.", "r²SCAN relaxation, 3 runs: from 10 s (10 atoms, 384 k-points, 6 steps) to 21 s (20 atoms, 180 k-points, spin-polarised, 6 steps) on 16 vCPUs (AMD EPYC), summing to 51 s.", "r²SCAN single point with band energies (20 atoms, 432 k-points, bands at 207 k-points, spin-polarised): 26 s on 16 vCPUs (AMD EPYC).", "Together these used 87 vCPU-minutes."]}}